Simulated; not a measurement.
{"formula": "CdZn4Te5", "space_group": "P3m1", "property": "band gap", "method": {"name": "HSE06, without phonons or spin–orbit coupling, but for the values that name the coupling", "program": "dft", "known_error": "In our tests on 150 semiconductors to which it gave 1 to 4 eV, HSE06 missed the measured gap by 0.3 eV on average, and was up to about 1 eV too narrow in ionic ones."}, "notes": ["The change that spin–orbit coupling makes to the gap is from HSE06 made self-consistent with it.", "HSE06's band edges weren't searched for again with the coupling, so its gap with that may really be narrower.", "In our tests on 16 gaps under 4 eV, HSE06 with the coupling was 0.2 eV narrower than measured on average, and it can be 1 eV narrower in an ionic crystal."], "caution": "The crystal's structure or ground state is in some doubt; see the notes after the results.", "values": {"band_gap_eV": 1.86, "gap_type": "direct", "valence_top_at": "Γ", "conduction_bottom_at": "Γ", "least_direct_gap_eV": 1.86, "band_gap_with_spin_orbit_eV": 1.55, "least_direct_gap_with_spin_orbit_eV": 1.55}, "structure": {"cell": {"a": 4.34, "c": 35.983}, "sites": [["Cd", "1a", 0, 0, 0], ["Cd", "1a", 0, 0, 0.2073], ["Zn", "1a", 0, 0, 0.4069], ["Zn", "1a", 0, 0, 0.602], ["Zn", "1a", 0, 0, 0.7971], ["Zn", "1b", "1/3", "2/3", 0.1017], ["Zn", "1b", "1/3", "2/3", 0.3093], ["Zn", "1b", "1/3", "2/3", 0.5044], ["Zn", "1b", "1/3", "2/3", 0.6995], ["Zn", "1b", "1/3", "2/3", 0.8944], ["Te", "1a", 0, 0, 0.0779], ["Te", "1a", 0, 0, 0.2852], ["Te", "1a", 0, 0, 0.4802], ["Te", "1a", 0, 0, 0.6754], ["Te", "1a", 0, 0, 0.8705], ["Te", "1b", "1/3", "2/3", 0.1748], ["Te", "1b", "1/3", "2/3", 0.3827], ["Te", "1b", "1/3", "2/3", 0.5778], ["Te", "1b", "1/3", "2/3", 0.7729], ["Te", "1b", "1/3", "2/3", 0.9675]], "relaxed_in": "r²SCAN+rVV10", "starting_structure": "a calculated one from the Alexandria database"}, "ground_state": {"method": "r²SCAN+rVV10", "program": "dft", "energy_above_hull_meV_per_atom": 18, "band_gap_eV": 1.42, "band_gap_with_spin_orbit_eV": 1.15, "magnetic_order": "none"}, "notes_on_the_results": {"notes": ["The remaining notes are on the crystal's structure and ground state.", "The ground state's band edges weren't searched for again with spin–orbit coupling, so its gap with that may be too wide."]}, "run_times": {"this_property": ["HSE06 single point with band energies (20 atoms, 36 k-points, bands at 1 k-point): 69 s on 32 vCPUs (Intel Xeon).", "HSE06 single point (20 atoms, 16 k-points): 24 s on 16 vCPUs (AMD EPYC).", "HSE06+SOC single point (20 atoms, 16 k-points): 3.2 min on 32 vCPUs (Intel Xeon).", "Together these used 2.4 vCPU-hours."]}}